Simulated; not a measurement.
{"series": "Core levels of the products of the adsorption of MoO2Cl2 on fluorinated crystalline oxides", "what_changes": "the oxide", "about": "These values are gathered from the members' own records, and the series may have further members that aren't given here. A pair of members is compared in the methods that have both. The methods disagree on it if two put it in opposite orders, each by more than any stated margin, and it's otherwise too close to tell if one is within that margin. Signs are counted likewise. A percentage is null where the mean size is within the margin. Agreement between methods doesn't show that they're right.", "quantities": [{"quantity": "Mo 3d5/2 binding energy from the clean face's vacuum level, in eV", "methods_and_checks": ["Plane-wave PAW DFT in VASP 6.6.1, as the difference of total energies with and without a core hole, corrected on a surface for the hole's periodic images. Each functional takes the same structure, which r²SCAN+rVV10 in our DFT code relaxed, mostly from a learned potential's proposal. Each element's binding energies are tied to one measured line, so the functionals' agreement on their size shows little, and it's their changes between members that test them. The runs have a frozen core, and on our test molecules r²SCAN's 2p shifts of Al, Si, P and S were on average 6 to 7% larger than all-electron PySCF's, by up to 0.6 eV, and some metals' were off by as large a share or more. A small shift whose initial- and final-state parts nearly cancel can be off by a larger one. A member with unlike atoms of an element gives the sort that its note names. Unless the quantity names an element, that atom can be of another element from one member to the next, as the one that binds comes first. Outside metals each face has its own zero, its vacuum level, so a change of binding energy between faces includes that of their potentials, and spectra wouldn't show it as it stands. Members can differ in their site and coverage, and their own records have the known errors."], "members": [{"member": "fluorinated anatase TiO₂(101), with 5.2 terminal F and 5.2 bridging F per nm²", "note": "3d5/2 of Mo in Cl2MoO2, bonded to 2 O and 2 Cl, and to 2 F of the surface; its own record has a doubt; its sort is unchecked against measurements. Its energy was slow to settle, probably as electrons drifted into a level that the hole pulls down, so every functional's value may include some or all of that transfer.", "HSE06": 240.86, "PBEsol": 239.28}, {"member": "fluorinated wurtzite ZnO(10-10), with 11.9 F per nm²", "note": "3d5/2 of Mo in ClMoO2, bonded to 2 O and Cl, and to O and F of the surface; its own record has a doubt; its sort is unchecked against measurements. Its energy was slow to settle, probably as electrons drifted into a level that the hole pulls down, so every functional's value may include some or all of that transfer.", "HSE06": 240.26, "PBEsol": 238.62}, {"member": "fluorinated bixbyite Y₂O₃(111), with 3.1 bridging F per nm²", "note": "3d5/2 of Mo in ClMoO2, bonded to 2 O and Cl, and to O of the surface; its own record has a doubt; its sort is unchecked against measurements. Its energy was slow to settle, probably as electrons drifted into a level that the hole pulls down, so every functional's value may include some or all of that transfer.", "r²SCAN": 237.33, "HSE06": 238.26, "PBEsol": 236.93}, {"member": "fluorinated rutile SnO₂(110), with 4.7 terminal F and 4.7 bridging F per nm²", "note": "3d5/2 of Mo in Cl2MoO2, bonded to 2 O and 2 Cl, and to 2 F of the surface; its own record has a doubt; its sort is unchecked against measurements", "r²SCAN": 239.4, "HSE06": 240.21, "PBEsol": 238.85}]}, {"quantity": "shift from free MoO2Cl2's Mo bonded to 2 O and 2 Cl, in eV", "methods_and_checks": ["Plane-wave PAW DFT in VASP 6.6.1, as the difference of total energies with and without a core hole, corrected on a surface for the hole's periodic images. Each functional takes the same structure, which r²SCAN+rVV10 in our DFT code relaxed, mostly from a learned potential's proposal. Each element's binding energies are tied to one measured line, so the functionals' agreement on their size shows little, and it's their changes between members that test them. The runs have a frozen core, and on our test molecules r²SCAN's 2p shifts of Al, Si, P and S were on average 6 to 7% larger than all-electron PySCF's, by up to 0.6 eV, and some metals' were off by as large a share or more. A small shift whose initial- and final-state parts nearly cancel can be off by a larger one. A member with unlike atoms of an element gives the sort that its note names. Unless the quantity names an element, that atom can be of another element from one member to the next, as the one that binds comes first. Outside metals each face has its own zero, its vacuum level, so a change of binding energy between faces includes that of their potentials, and spectra wouldn't show it as it stands. Members can differ in their site and coverage, and their own records have the known errors."], "members": [{"member": "fluorinated anatase TiO₂(101), with 5.2 terminal F and 5.2 bridging F per nm²", "note": "3d5/2 of Mo in Cl2MoO2, bonded to 2 O and 2 Cl, and to 2 F of the surface; counted from free MoO2Cl2's Mo bonded to 2 O and 2 Cl; its own record has a doubt; its sort is unchecked against measurements. Its energy was slow to settle, probably as electrons drifted into a level that the hole pulls down, so every functional's value may include some or all of that transfer.", "HSE06": 0.59, "PBEsol": 0.14}, {"member": "fluorinated wurtzite ZnO(10-10), with 11.9 F per nm²", "note": "3d5/2 of Mo in ClMoO2, bonded to 2 O and Cl, and to O and F of the surface; counted from free MoO2Cl2's Mo bonded to 2 O and 2 Cl; its own record has a doubt; its sort is unchecked against measurements. Its energy was slow to settle, probably as electrons drifted into a level that the hole pulls down, so every functional's value may include some or all of that transfer.", "HSE06": -0.02, "PBEsol": -0.52}, {"member": "fluorinated bixbyite Y₂O₃(111), with 3.1 bridging F per nm²", "note": "3d5/2 of Mo in ClMoO2, bonded to 2 O and Cl, and to O of the surface; counted from free MoO2Cl2's Mo bonded to 2 O and 2 Cl; its own record has a doubt; its sort is unchecked against measurements. Its energy was slow to settle, probably as electrons drifted into a level that the hole pulls down, so every functional's value may include some or all of that transfer.", "r²SCAN": -2.28, "HSE06": -2.01, "PBEsol": -2.21}, {"member": "fluorinated rutile SnO₂(110), with 4.7 terminal F and 4.7 bridging F per nm²", "note": "3d5/2 of Mo in Cl2MoO2, bonded to 2 O and 2 Cl, and to 2 F of the surface; counted from free MoO2Cl2's Mo bonded to 2 O and 2 Cl; its own record has a doubt; its sort is unchecked against measurements", "r²SCAN": -0.22, "HSE06": -0.06, "PBEsol": -0.29}]}, {"quantity": "O 1s binding energy from the clean face's vacuum level, in eV", "methods_and_checks": ["Plane-wave PAW DFT in VASP 6.6.1, as the difference of total energies with and without a core hole, corrected on a surface for the hole's periodic images. Each functional takes the same structure, which r²SCAN+rVV10 in our DFT code relaxed, mostly from a learned potential's proposal. Each element's binding energies are tied to one measured line, so the functionals' agreement on their size shows little, and it's their changes between members that test them. The runs have a frozen core, and on our test molecules r²SCAN's 2p shifts of Al, Si, P and S were on average 6 to 7% larger than all-electron PySCF's, by up to 0.6 eV, and some metals' were off by as large a share or more. A small shift whose initial- and final-state parts nearly cancel can be off by a larger one. A member with unlike atoms of an element gives the sort that its note names. Unless the quantity names an element, that atom can be of another element from one member to the next, as the one that binds comes first. Outside metals each face has its own zero, its vacuum level, so a change of binding energy between faces includes that of their potentials, and spectra wouldn't show it as it stands. Members can differ in their site and coverage, and their own records have the known errors."], "members": [{"member": "fluorinated anatase TiO₂(101), with 5.2 terminal F and 5.2 bridging F per nm²", "note": "1s of O in Cl2MoO2, bonded to Mo, and to 2 Ti of the surface; its sort is unchecked against measurements", "r²SCAN": 537.48, "HSE06": 537.65, "PBEsol": 537.43}, {"member": "fluorinated wurtzite ZnO(10-10), with 11.9 F per nm²", "note": "1s of O in ClMoO2, bonded to Mo, and to Zn of the surface; its own record has a doubt; its sort is unchecked against measurements. Its energy was slow to settle, probably as electrons drifted into a level that the hole pulls down, so every functional's value may include some or all of that transfer.", "HSE06": 538.01, "PBEsol": 537.76}, {"member": "fluorinated bixbyite Y₂O₃(111), with 3.1 bridging F per nm²", "note": "1s of O in ClMoO2, bonded to Mo, and to Y of the surface; its own record has a doubt; its sort is unchecked against measurements. Its energy was slow to settle, probably as electrons drifted into a level that the hole pulls down, so every functional's value may include some or all of that transfer.", "r²SCAN": 536.35, "HSE06": 536.46, "PBEsol": 536.41}, {"member": "fluorinated rutile SnO₂(110), with 4.7 terminal F and 4.7 bridging F per nm²", "note": "1s of O in Cl2MoO2, bonded to Mo, and to Sn of the surface; its sort is unchecked against measurements", "r²SCAN": 537.15, "HSE06": 537.18, "PBEsol": 537.23}]}, {"quantity": "shift from free MoO2Cl2's O bonded to Mo, in eV", "methods_and_checks": ["Plane-wave PAW DFT in VASP 6.6.1, as the difference of total energies with and without a core hole, corrected on a surface for the hole's periodic images. Each functional takes the same structure, which r²SCAN+rVV10 in our DFT code relaxed, mostly from a learned potential's proposal. Each element's binding energies are tied to one measured line, so the functionals' agreement on their size shows little, and it's their changes between members that test them. The runs have a frozen core, and on our test molecules r²SCAN's 2p shifts of Al, Si, P and S were on average 6 to 7% larger than all-electron PySCF's, by up to 0.6 eV, and some metals' were off by as large a share or more. A small shift whose initial- and final-state parts nearly cancel can be off by a larger one. A member with unlike atoms of an element gives the sort that its note names. Unless the quantity names an element, that atom can be of another element from one member to the next, as the one that binds comes first. Outside metals each face has its own zero, its vacuum level, so a change of binding energy between faces includes that of their potentials, and spectra wouldn't show it as it stands. Members can differ in their site and coverage, and their own records have the known errors."], "members": [{"member": "fluorinated anatase TiO₂(101), with 5.2 terminal F and 5.2 bridging F per nm²", "note": "1s of O in Cl2MoO2, bonded to Mo, and to 2 Ti of the surface; counted from free MoO2Cl2's O bonded to Mo; its sort is unchecked against measurements", "r²SCAN": -0.92, "HSE06": -0.79, "PBEsol": -1.03}, {"member": "fluorinated wurtzite ZnO(10-10), with 11.9 F per nm²", "note": "1s of O in ClMoO2, bonded to Mo, and to Zn of the surface; counted from free MoO2Cl2's O bonded to Mo; its own record has a doubt; its sort is unchecked against measurements. Its energy was slow to settle, probably as electrons drifted into a level that the hole pulls down, so every functional's value may include some or all of that transfer.", "HSE06": -0.43, "PBEsol": -0.7}, {"member": "fluorinated bixbyite Y₂O₃(111), with 3.1 bridging F per nm²", "note": "1s of O in ClMoO2, bonded to Mo, and to Y of the surface; counted from free MoO2Cl2's O bonded to Mo; its own record has a doubt; its sort is unchecked against measurements. Its energy was slow to settle, probably as electrons drifted into a level that the hole pulls down, so every functional's value may include some or all of that transfer.", "r²SCAN": -2.05, "HSE06": -1.98, "PBEsol": -2.06}, {"member": "fluorinated rutile SnO₂(110), with 4.7 terminal F and 4.7 bridging F per nm²", "note": "1s of O in Cl2MoO2, bonded to Mo, and to Sn of the surface; counted from free MoO2Cl2's O bonded to Mo; its sort is unchecked against measurements", "r²SCAN": -1.25, "HSE06": -1.26, "PBEsol": -1.24}]}, {"quantity": "Cl 2p3/2 binding energy from the clean face's vacuum level, in eV", "methods_and_checks": ["Plane-wave PAW DFT in VASP 6.6.1, as the difference of total energies with and without a core hole, corrected on a surface for the hole's periodic images. Each functional takes the same structure, which r²SCAN+rVV10 in our DFT code relaxed, mostly from a learned potential's proposal. Each element's binding energies are tied to one measured line, so the functionals' agreement on their size shows little, and it's their changes between members that test them. The runs have a frozen core, and on our test molecules r²SCAN's 2p shifts of Al, Si, P and S were on average 6 to 7% larger than all-electron PySCF's, by up to 0.6 eV, and some metals' were off by as large a share or more. A small shift whose initial- and final-state parts nearly cancel can be off by a larger one. A member with unlike atoms of an element gives the sort that its note names. Unless the quantity names an element, that atom can be of another element from one member to the next, as the one that binds comes first. Outside metals each face has its own zero, its vacuum level, so a change of binding energy between faces includes that of their potentials, and spectra wouldn't show it as it stands. Members can differ in their site and coverage, and their own records have the known errors."], "members": [{"member": "fluorinated anatase TiO₂(101), with 5.2 terminal F and 5.2 bridging F per nm²", "note": "2p3/2 of Cl in Cl2MoO2, bonded to Mo; its sort is unchecked against measurements", "r²SCAN": 205.46, "HSE06": 205.6, "PBEsol": 205.38}, {"member": "fluorinated wurtzite ZnO(10-10), with 11.9 F per nm²", "note": "2p3/2 of Cl, bonded to 3 Zn of the surface; its sort is unchecked against measurements", "r²SCAN": 205.97, "HSE06": 206.11, "PBEsol": 205.83}, {"member": "fluorinated bixbyite Y₂O₃(111), with 3.1 bridging F per nm²", "note": "2p3/2 of Cl, bonded to 3 Y of the surface; its sort is unchecked against measurements", "r²SCAN": 203.07, "HSE06": 203.05, "PBEsol": 203.12}, {"member": "fluorinated rutile SnO₂(110), with 4.7 terminal F and 4.7 bridging F per nm²", "note": "2p3/2 of Cl in Cl2MoO2, bonded to Mo; its sort is unchecked against measurements", "r²SCAN": 204.64, "HSE06": 204.72, "PBEsol": 204.71}], "agreement": {"margin": 0.1, "all methods": {"on_each_member's_sign": {"agree": 4, "disagree": 0}, "on_each_pair's_order": {"agree": 6, "disagree": 0}}, "HSE06 against r²SCAN": {"on_each_member's_sign": {"agree": 4, "disagree": 0}, "on_each_pair's_order": {"agree": 6, "disagree": 0}, "mean_difference": 0.085, "mean_absolute_difference_as_percent_of_the_mean_size": 0.0, "mean_absolute_difference_in_changes_between_members_as_percent_of_their_mean_size": 5.7}, "PBEsol against r²SCAN": {"on_each_member's_sign": {"agree": 4, "disagree": 0}, "on_each_pair's_order": {"agree": 6, "disagree": 0}, "mean_difference": -0.025, "mean_absolute_difference_as_percent_of_the_mean_size": 0.0, "mean_absolute_difference_in_changes_between_members_as_percent_of_their_mean_size": 8.0}}}, {"quantity": "shift from free MoO2Cl2's Cl bonded to Mo, in eV", "methods_and_checks": ["Plane-wave PAW DFT in VASP 6.6.1, as the difference of total energies with and without a core hole, corrected on a surface for the hole's periodic images. Each functional takes the same structure, which r²SCAN+rVV10 in our DFT code relaxed, mostly from a learned potential's proposal. Each element's binding energies are tied to one measured line, so the functionals' agreement on their size shows little, and it's their changes between members that test them. The runs have a frozen core, and on our test molecules r²SCAN's 2p shifts of Al, Si, P and S were on average 6 to 7% larger than all-electron PySCF's, by up to 0.6 eV, and some metals' were off by as large a share or more. A small shift whose initial- and final-state parts nearly cancel can be off by a larger one. A member with unlike atoms of an element gives the sort that its note names. Unless the quantity names an element, that atom can be of another element from one member to the next, as the one that binds comes first. Outside metals each face has its own zero, its vacuum level, so a change of binding energy between faces includes that of their potentials, and spectra wouldn't show it as it stands. Members can differ in their site and coverage, and their own records have the known errors."], "members": [{"member": "fluorinated anatase TiO₂(101), with 5.2 terminal F and 5.2 bridging F per nm²", "note": "2p3/2 of Cl in Cl2MoO2, bonded to Mo; counted from free MoO2Cl2's Cl bonded to Mo; its sort is unchecked against measurements", "r²SCAN": -1.09, "HSE06": -0.99, "PBEsol": -1.19}, {"member": "fluorinated wurtzite ZnO(10-10), with 11.9 F per nm²", "note": "2p3/2 of Cl, bonded to 3 Zn of the surface; counted from free MoO2Cl2's Cl bonded to Mo; its sort is unchecked against measurements", "r²SCAN": -0.57, "HSE06": -0.48, "PBEsol": -0.73}, {"member": "fluorinated bixbyite Y₂O₃(111), with 3.1 bridging F per nm²", "note": "2p3/2 of Cl, bonded to 3 Y of the surface; counted from free MoO2Cl2's Cl bonded to Mo; its sort is unchecked against measurements", "r²SCAN": -3.48, "HSE06": -3.54, "PBEsol": -3.45}, {"member": "fluorinated rutile SnO₂(110), with 4.7 terminal F and 4.7 bridging F per nm²", "note": "2p3/2 of Cl in Cl2MoO2, bonded to Mo; counted from free MoO2Cl2's Cl bonded to Mo; its sort is unchecked against measurements", "r²SCAN": -1.9, "HSE06": -1.87, "PBEsol": -1.86}], "agreement": {"margin": 0.1, "all methods": {"on_each_member's_sign": {"agree": 4, "disagree": 0}, "on_each_pair's_order": {"agree": 6, "disagree": 0}}, "HSE06 against r²SCAN": {"on_each_member's_sign": {"agree": 4, "disagree": 0}, "on_each_pair's_order": {"agree": 6, "disagree": 0}, "mean_difference": 0.04, "mean_absolute_difference_as_percent_of_the_mean_size": 4.0, "mean_absolute_difference_in_changes_between_members_as_percent_of_their_mean_size": 5.7}, "PBEsol against r²SCAN": {"on_each_member's_sign": {"agree": 4, "disagree": 0}, "on_each_pair's_order": {"agree": 6, "disagree": 0}, "mean_difference": -0.0475, "mean_absolute_difference_as_percent_of_the_mean_size": 4.7, "mean_absolute_difference_in_changes_between_members_as_percent_of_their_mean_size": 7.7}}}, {"quantity": "shift from the substrate's own line, of a surface atom that the species has changed, in eV", "methods_and_checks": ["Plane-wave PAW DFT in VASP 6.6.1, as the difference of total energies with and without a core hole, corrected on a surface for the hole's periodic images. Each functional takes the same structure, which r²SCAN+rVV10 in our DFT code relaxed, mostly from a learned potential's proposal. Each element's binding energies are tied to one measured line, so the functionals' agreement on their size shows little, and it's their changes between members that test them. The runs have a frozen core, and on our test molecules r²SCAN's 2p shifts of Al, Si, P and S were on average 6 to 7% larger than all-electron PySCF's, by up to 0.6 eV, and some metals' were off by as large a share or more. A small shift whose initial- and final-state parts nearly cancel can be off by a larger one. A member with unlike atoms of an element gives the sort that its note names. Unless the quantity names an element, that atom can be of another element from one member to the next, as the one that binds comes first. Outside metals each face has its own zero, its vacuum level, so a change of binding energy between faces includes that of their potentials, and spectra wouldn't show it as it stands. Members can differ in their site and coverage, and their own records have the known errors."], "members": [{"member": "fluorinated anatase TiO₂(101), with 5.2 terminal F and 5.2 bridging F per nm²", "note": "2p3/2 of surface Ti bonded to 5 O, and to O of the species; its own record has a doubt; its sort is unchecked against measurements", "r²SCAN": 0.1, "HSE06": 0.11, "PBEsol": 0.11}, {"member": "fluorinated wurtzite ZnO(10-10), with 11.9 F per nm²", "note": "2p3/2 of surface Zn bonded to 2 O and 2 F, and to Cl of the species; its sort is unchecked against measurements", "r²SCAN": 0.77, "HSE06": 0.78, "PBEsol": 0.66}, {"member": "fluorinated bixbyite Y₂O₃(111), with 3.1 bridging F per nm²", "note": "3d5/2 of surface Y bonded to 5 O and F, and to O of the species; its sort is unchecked against measurements", "r²SCAN": 0.73, "HSE06": 0.75, "PBEsol": 0.67}, {"member": "fluorinated rutile SnO₂(110), with 4.7 terminal F and 4.7 bridging F per nm²", "note": "3d5/2 of surface Sn bonded to 5 O, and to O of the species; its sort is unchecked against measurements", "r²SCAN": -0.24, "HSE06": -0.25, "PBEsol": -0.16}], "agreement": {"margin": 0.1, "all methods": {"on_each_member's_sign": {"agree": 3, "disagree": 0, "too_close_to_tell": 1}, "on_each_pair's_order": {"agree": 5, "disagree": 0, "too_close_to_tell": 1}}, "HSE06 against r²SCAN": {"on_each_member's_sign": {"agree": 3, "disagree": 0, "too_close_to_tell": 1}, "on_each_pair's_order": {"agree": 5, "disagree": 0, "too_close_to_tell": 1}, "mean_difference": 0.0075, "mean_absolute_difference_as_percent_of_the_mean_size": 2.7, "mean_absolute_difference_in_changes_between_members_as_percent_of_their_mean_size": 2.5}, "PBEsol against r²SCAN": {"on_each_member's_sign": {"agree": 3, "disagree": 0, "too_close_to_tell": 1}, "on_each_pair's_order": {"agree": 5, "disagree": 0, "too_close_to_tell": 1}, "mean_difference": -0.02, "mean_absolute_difference_as_percent_of_the_mean_size": 14.1, "mean_absolute_difference_in_changes_between_members_as_percent_of_their_mean_size": 17.5}}}]}